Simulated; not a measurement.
{"formula": "NpV2PoO8", "space_group": "Cm", "property": "electric field gradients and quadrupole couplings", "method": {"name": "r²SCAN+U (U = 1 eV on Np and 1 eV on V)", "program": "dft", "known_error": "In our tests on 74 crystals, none a known magnet or with a U, 83 quadrupole couplings lay typically 10% from the measured ones, but small ones can be far off, and in four salts with nearly degenerate d orbitals Fe's Mössbauer splittings were mostly 1.6 to 3 times too large."}, "notes": ["The gradients are for atoms at rest. Vzz is the tensor's principal value of largest size. A coupling is the size of eQVzz/h, for the isotope's tabulated quadrupole moment Q (Stone, IAEA, INDC(NDS)-0833, 2021). A site's number counts its element's sites in the structure's order.", "Spin–orbit coupling is left out, which can move the gradients at and beside Np and Po. In our tests it moved some heavy elements' by next to nothing, and Bi's in Bi₂Se₃ by over half.", "We haven't compared a gradient at Po with measurement, so the known error doesn't cover it.", "The gradients are those of the magnetic state, whose order, uneven filling of the orbitals or slight distortion can give a site a gradient or an asymmetry that the structure's symmetry forbids. Where it makes a site's atoms differ, the largest is given. An NQR line leaves out the hyperfine field of that order, which would split it.", "The remaining notes are on the crystal's structure and ground state.", "The crystal's structure is within 0.1 Å of space group Imm2.", "One compound that might be among its lowest competing phases, V₂Po₄O₉ (structure by analogy, space group Pnma, with 120 atoms in its primitive cell), went uncalculated, so the energy above the hull may be too low.", "Nearly all the compounds of Po from which the hull is built are copies of like elements' compounds, so a missing competing phase is likelier than usual.", "The ground state's moments on neptunium are the spins alone, without the orbital moments that spin–orbit coupling brings. The real moments on neptunium, and their order, may be quite different, or they may vanish.", "The ground state's two gaps alone don't show whether spin–orbit coupling has inverted the bands.", "Without spin–orbit coupling, the gap in r²SCAN+U of a compound of Pb, Bi or Po can be far wider than the real one, as it is in PbTe and Bi₂Te₃.", "With spin–orbit coupling a gap in r²SCAN+U is usually too narrow, unless the bands are inverted, so it needn't be nearer the real one than the gap without.", "r²SCAN+U can choose the wrong magnetic order, or give one to a crystal that really has none.", "With a U, an order of the d orbitals can distort a crystal far more than it really does."], "caution": "The crystal's structure or ground state is in some doubt; see the notes after the results.", "structure": {"cell": {"a": 9.749, "b": 7.282, "c": 6.521, "beta": 131.98}, "sites": [["Np", "2a", 0, 0, 0], ["V", "2a", 0.0055, 0, 0.5073], ["V", "2a", 0.5015, 0, 0.268], ["Po", "2a", 0.5016, 0, 0.7909], ["O", "2a", 0.191, 0, 0.5191], ["O", "2a", 0.311, 0, 0.2296], ["O", "2a", 0.692, 0, 0.6133], ["O", "2a", 0.8199, 0, 0.1508], ["O", "4b", 0.0023, 0.3275, 0.0521], ["O", "4b", 0.0046, 0.1807, 0.6718]], "relaxed_in": "r²SCAN+U (U = 1 eV on Np and 1 eV on V)", "starting_structure": "a calculated one, made by putting other elements into a structure from the Materials Project or the Crystallography Open Database, with its cell estimated from like compounds, by learned potentials and a fit to DFT's volumes"}, "values": {"sites": {"Np": {"Vzz_1e21_V_per_m2": null}, "V1": {"Vzz_1e21_V_per_m2": -3.72, "asymmetry": 0.22, "Vzz_axis": "along c", "isotope": "51V", "quadrupole_coupling_size_MHz": 4.67, "highest_NQR_line_MHz": 0.996}, "V2": {"Vzz_1e21_V_per_m2": -9.74, "asymmetry": 0.08, "Vzz_axis": "along c", "isotope": "51V", "quadrupole_coupling_size_MHz": 12.2, "highest_NQR_line_MHz": 2.62}, "Po": {"Vzz_1e21_V_per_m2": -70.7, "asymmetry": 0.31}, "O1": {"Vzz_1e21_V_per_m2": 5.21, "asymmetry": 0.46, "isotope": "17O", "quadrupole_coupling_size_MHz": 3.22, "highest_NQR_line_MHz": 0.931}, "O2": {"Vzz_1e21_V_per_m2": -0.89, "asymmetry": 0.37, "isotope": "17O", "quadrupole_coupling_size_MHz": 0.551, "highest_NQR_line_MHz": 0.161}, "O3": {"Vzz_1e21_V_per_m2": -0.93, "asymmetry": 0.38, "isotope": "17O", "quadrupole_coupling_size_MHz": 0.573, "highest_NQR_line_MHz": 0.167}, "O4": {"Vzz_1e21_V_per_m2": 4.37, "asymmetry": 0.6, "isotope": "17O", "quadrupole_coupling_size_MHz": 2.7, "highest_NQR_line_MHz": 0.765}, "O5": {"Vzz_1e21_V_per_m2": 6.37, "asymmetry": 0.46, "isotope": "17O", "quadrupole_coupling_size_MHz": 3.94, "highest_NQR_line_MHz": 1.14}, "O6": {"Vzz_1e21_V_per_m2": 3.07, "asymmetry": 0.23, "isotope": "17O", "quadrupole_coupling_size_MHz": 1.9, "highest_NQR_line_MHz": 0.565}}}, "ground_state": {"method": "r²SCAN+U", "program": "dft", "energy_above_hull_meV_per_atom": 83, "magnetic_order": "ferromagnetic"}, "notes_on_the_results": {"notes": ["In 10²¹ V/m², Vzz comes out as +33.3 (asymmetry 0.70) at Np. That isn't given as a value, since the f shell may be partly filled, and this calculation can't be relied on for which of its orbitals are filled.", "By Löwdin's projections, V1's d orbitals hold 3.26 electrons, and dxy + dx²−y² − (dxz + dyz)/2 − dz² is −0.05, with z along the axis of Vzz; V2's d orbitals hold 3.28 electrons, and dxy + dx²−y² − (dxz + dyz)/2 − dz² is −0.20, with z along the axis of Vzz. These counts move charge from anions to cations, so they compare only between sites with like neighbours, and to about 0.03 electron. A positive imbalance makes Vzz more positive, but uneven p orbitals, which aren't counted, often outweigh it.", "The remaining notes are on the crystal's structure and ground state.", "The crystal's relaxation began in space group I-4m2 with 12 atoms in the primitive cell, and didn't keep that symmetry.", "The electrons with a U may settle in several states, and this is the lowest that a search found in this cell."]}, "run_times": {"this_property": ["r²SCAN+U single point with electric field gradients (12 atoms, 6×6×6 k-mesh, spin-polarised): 55 s on 16 vCPUs (Intel Xeon).", "r²SCAN+U single point (12 atoms, 6×6×6 k-mesh, spin-polarised): 58 s on 16 vCPUs (Intel Xeon).", "Together these used 30 vCPU-minutes."]}}